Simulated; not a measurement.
{"formula": "Pu2O2Cl5", "space_group": "Cmmm", "property": "electric field gradients and quadrupole couplings", "method": {"name": "r²SCAN+U (U = 1 eV on Pu)", "program": "dft", "known_error": "In our tests on 74 crystals, none a known magnet or with a U, 83 quadrupole couplings lay typically 10% from the measured ones, but small ones can be far off, and in four salts with nearly degenerate d orbitals Fe's Mössbauer splittings were mostly 1.6 to 3 times too large."}, "notes": ["The gradients are for atoms at rest. Vzz is the tensor's principal value of largest size. A coupling is the size of eQVzz/h, for the isotope's tabulated quadrupole moment Q (Stone, IAEA, INDC(NDS)-0833, 2021). A site's number counts its element's sites in the structure's order.", "Spin–orbit coupling is left out, which can move the gradients at and beside Pu. In our tests it moved some heavy elements' by next to nothing, and Bi's in Bi₂Se₃ by over half.", "The gradients are those of the magnetic state, whose order, uneven filling of the orbitals or slight distortion can give a site a gradient or an asymmetry that the structure's symmetry forbids. Where it makes a site's atoms differ, the largest is given. An NQR line leaves out the hyperfine field of that order, which would split it.", "The remaining notes are on the crystal's structure and ground state.", "r²SCAN+U can choose the wrong magnetic order, or give one to a crystal that really has none."], "caution": "Some of these results are doubtful; see the notes after them.", "values": {"sites": {"Pu": {"Vzz_1e21_V_per_m2": null}, "O": {"Vzz_1e21_V_per_m2": 5.63, "asymmetry": 0.07, "isotope": "17O", "quadrupole_coupling_size_MHz": 3.49, "highest_NQR_line_MHz": 1.04}, "Cl1": {"Vzz_1e21_V_per_m2": 9.95, "asymmetry": 0.09, "Vzz_axis": "along b (towards a neighbouring Pu)", "isotope": "35Cl", "quadrupole_coupling_size_MHz": 19.7, "highest_NQR_line_MHz": 9.84}, "Cl2": {"Vzz_1e21_V_per_m2": 6.56, "asymmetry": 0.88, "Vzz_axis": "at 36° to its shortest bond (to Pu)", "isotope": "35Cl", "quadrupole_coupling_size_MHz": 13.0, "highest_NQR_line_MHz": 7.28}}}, "structure": {"cell": {"a": 8.363, "b": 14.096, "c": 4.092}, "sites": [["Pu", "4i", 0, 0.1937, 0], ["O", "4j", 0, 0.1937, 0.5], ["Cl", "2a", 0, 0, 0], ["Cl", "8p", 0.1866, 0.3555, 0]], "relaxed_in": "r²SCAN+U (U = 1 eV on Pu)", "starting_structure": "a calculated one, made by putting other elements into a structure from the Materials Project or the Crystallography Open Database and relaxing it with the learned potential PET-OMat"}, "ground_state": {"method": "r²SCAN+U", "program": "dft", "energy_above_hull_meV_per_atom": 71, "magnetic_order": "ferromagnetic", "kind_of_order_is_decided_in_this_method": false}, "notes_on_the_results": {"notes": ["In 10²¹ V/m², Vzz comes out as −28.5 (asymmetry 0.61) at Pu. That isn't given as a value, since the f shell may be partly filled, and this calculation can't be relied on for which of its orbitals are filled.", "By Löwdin's projections, Cl1's p orbital along the axis of Vzz holds 1.68 electrons, and the two across it 1.83 each on average; Cl2's p orbital along the axis of Vzz holds 1.68 electrons, and the two across it 1.81 each on average. These counts move charge from anions to cations, so they compare only between sites with like neighbours, and to about 0.03 electron. In our tests an imbalance of under 0.2 electron followed the gradient poorly.", "At O, a coarser mesh of k-points may change the gradient by up to a quarter, or by 0.04 × 10²¹ V/m² where it is small.", "Where the asymmetry is near 1, Vzz's sign and axis say little.", "The remaining notes are on the crystal's structure and ground state.", "The ground state's moments on plutonium are the spins alone, without the orbital moments that spin–orbit coupling brings. The real moments on plutonium, and their order, may be quite different, or they may vanish.", "The magnetic order is undecided, since the lowest states are too close to rank with confidence.", "An order of the f orbitals shifts atoms by up to 0.03 Å, which is averaged out in the structure that is given.", "The electrons with a U may settle in several states, and this is the lowest that a search found in this cell.", "The crystal comes out as a metal with its U, which suits insulators: a U favours moments, and an order of charges or orbitals that would open a gap can be missed."]}, "run_times": {"this_property": ["r²SCAN+U single point with electric field gradients, 2 runs (9 atoms, spin-polarised): 3.9 min (832 k-points) and 5.2 min (1,700 k-points) on 16 vCPUs (Intel Xeon).", "r²SCAN+U single point (9 atoms, 360 k-points, spin-polarised): 1.7 min on 16 vCPUs (Intel Xeon).", "Together these used 2.9 vCPU-hours."]}}